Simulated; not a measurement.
{"formula": "LaGaSe2", "space_group": "P2_1/m", "property": "refractive index and optical absorption", "method": {"name": "r²SCAN+rVV10 by independent particles, moved to HSE06's gap, without excitons, local fields, phonons or spin–orbit coupling", "program": "dft", "known_error": "In our tests on 54 crystals with direct gaps over 1.2 eV, it missed the refractive index measured below the gap by 3% on average, while Abbe numbers were about a quarter too high, and absorption near the edge was often only half the measured."}, "notes": ["r²SCAN+rVV10 misplaces the f levels of La, so the transitions from or to them are unreliable.", "Coordinates of k are in the reciprocal axes of the conventional cell."], "caution": "Some of these results are doubtful; see the notes after them.", "values": {"refractive_index_at_long_wavelengths": 3.42, "electronic_permittivity": 11.7, "refractive_index_at_589_nm": 4.38, "refractive_index_at_589_nm_by_polarisation": {"at 9° from c": 3.94, "nearly perpendicular to the bc plane": 4.44, "along b": 4.79}, "birefringence_at_long_wavelengths": 0.425, "birefringence_at_589_nm": 0.849, "abbe_number": null, "onset_of_direct_absorption_at_1_per_μm_eV": 1.55, "onset_above_band_gap_eV": 1.15, "onset_of_direct_absorption_at_10_per_μm_eV": 1.72, "direct_absorption_at_589_nm_per_μm": 18, "efficiency_of_an_ideal_solar_cell_0.5_μm_thick_by_direct_absorption_percent": 3.4}, "structure": {"cell": {"a": 4.208, "b": 4.232, "c": 11.067, "beta": 91.22}, "sites": [["La", "2e", 0.2394, 0.25, 0.3275], ["Ga", "2e", 0.6615, 0.25, 0.8846], ["Se", "2e", 0.2542, 0.25, 0.6067], ["Se", "2e", 0.7407, 0.25, 0.1114]], "relaxed_in": "r²SCAN+rVV10", "starting_structure": "a calculated one from the Alexandria database"}, "ground_state": {"method": "r²SCAN+rVV10", "program": "dft", "energy_above_hull_meV_per_atom": 56, "magnetic_order": "none"}, "notes_on_the_results": {"notes": ["Every transition is moved up by 0.26 eV, which makes the least direct gap 1.27 eV, as in HSE06. The band gap in HSE06 is 0.40 eV, and without phonons nothing is absorbed between the two.", "The transition across r²SCAN+rVV10's least direct gap, at the zone-boundary point k = (0, 0, 0.5), is forbidden or nearly so: its Kane energy 2|p|²/m is under 0.01 eV. The first transition at that point whose mean Kane energy is 1 eV or more lies 0.95 eV higher.", "Some polarisation reaches 1 per μm at 1.53 eV, and at 1.82 eV all of them do, a spread of 0.29 eV. The first polarisation lies along b and the last at 18° from a, 90° apart.", "Up to 8 eV, the mean ε₂, smoothed by 0.1 eV, has peaks of 18 at 2.6 eV and 13 at 4.6 eV.", "Light of 589 nm lies above the direct gap, so the index there is the real part of a complex one, which we haven't tested and which can change fast with the wavelength. The mean index rises by 0.4492 from 656 to 486 nm, for an Abbe number of 7.5, which doesn't count, since the crystal absorbs at or near those wavelengths.", "Sunlight (AM1.5G) offers 67.0 mA/cm² above the band gap of 0.40 eV, of which a film 500 nm thick on a mirror, with no reflection at its front, absorbs 28.0 by direct transitions. With only the radiative loss of a perfect absorber with that gap, a film's efficiency would be 3.4%. With so indirect a gap a real film also absorbs with a phonon's help, as silicon does, and could be far more efficient.", "The onsets share the error of HSE06's gap. In our tests on 27 semiconductors to which it gave under 1 eV, HSE06 missed the measured gap by 0.2 eV on average.", "The remaining notes are on the crystal's structure and ground state.", "Another structure of this formula, one from Alexandria in space group Pm, lies 28 meV per atom below the crystal.", "In r²SCAN+rVV10, a gap as narrow as this crystal's is often half the real one, or less."]}, "run_times": {"this_property": ["HSE06 single point with band energies (8 atoms, 96 k-points, bands at 8 k-points): 55 s on 16 vCPUs (Intel Xeon).", "r²SCAN+rVV10 single point with independent-particle optics (8 atoms, 168 k-points, 117 bands, k·p interpolation between the k-points): 3.1 min on 4 vCPUs (Intel Xeon).", "r²SCAN+rVV10 single point with independent-particle optics (8 atoms, 168 k-points, 1 k-point for the optics, 37 empty bands): 72 s on 4 vCPUs (Intel Xeon).", "Together these used 32 vCPU-minutes."]}}